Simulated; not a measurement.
{"formula": "TaRhAuZn", "space_group": "P4mm", "property": "Mössbauer parameters", "of": {"nucleus": "197Au"}, "method": {"name": "r²SCAN", "program": "dft", "known_error": "Those of linear gold(I) were 11 to 38% too small, and those of square-planar gold(III) up to 1.9 mm/s off, most of all where the measured one is near zero."}, "notes": ["Spin–orbit coupling is left out, which can move the gradients at and beside Ta and Au. In our tests it moved some heavy elements' by next to nothing, and Bi's in Bi₂Se₃ by over half.", "The line was fitted to shifts from −1.47 to +2.45 mm/s, so one outside that range may be further off."], "structure": {"cell": {"a": 2.917, "c": 7.256}, "sites": [["Ta", "1a", 0, 0, 0], ["Rh", "1b", 0.5, 0.5, 0.2455], ["Au", "1b", 0.5, 0.5, 0.7148], ["Zn", "1a", 0, 0, 0.4638]], "relaxed_in": "r²SCAN", "starting_structure": "a calculated one from the Alexandria database"}, "values": {"sites": {"Au": {"isomer_shift_mm_per_s": null, "quadrupole_splitting_mm_per_s": -0.91, "Vzz_1e21_V_per_m2": -8.57, "asymmetry": 0, "Vzz_axis": "along c"}}}, "ground_state": {"method": "r²SCAN", "program": "dft", "energy_above_hull_meV_per_atom": 61, "magnetic_order": "none"}, "notes_on_the_results": {"notes": ["The parameters are for atoms at rest. Velocities are for the γ ray of 77.3 keV. The splitting has the sign of eQVzz, for the ground level's tabulated quadrupole moment Q of +547 mb (Stone, IAEA, INDC(NDS)-0833, 2021).", "At Au the isomer shift comes out as +3.17 mm/s.", "By Löwdin's projections in the DFT code, Au's d orbitals hold 9.64 electrons, and dxy + dx²−y² − (dxz + dyz)/2 − dz² is +0.03, with z along the axis of Vzz. These counts move charge from anions to cations, so they compare only between sites with like neighbours, and to about 0.03 electron. A positive imbalance makes Vzz more positive, but uneven p orbitals, which aren't counted, often outweigh it.", "The isomer shift is against a source in Pt, from the density at the nucleus by a straight line that is fitted to the measured shifts of 12 sites. It misses those by nearly a fifth of their range, so the shift isn't given as a value."]}, "run_times": {"this_property": ["r²SCAN single point with electric field gradients (4 atoms, 15,884 k-points): 9.0 min on 4 vCPUs (Intel Xeon).", "r²SCAN single point with electric field gradients on a coarser k-mesh as a check (4 atoms, 6,272 k-points): 2.4 min on 4 vCPUs (Intel Xeon).", "r²SCAN single point (4 atoms, 3,468 k-points): 28 s on 4 vCPUs (AMD EPYC).", "Together these used 47 vCPU-minutes."]}}